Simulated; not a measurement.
{"formula": "Ta2NbIr", "space_group": "Ama2", "property": "Mössbauer parameters", "of": {"nucleus": "193Ir"}, "method": {"name": "r²SCAN", "program": "dft", "known_error": "These runs use's own PAW data, which differ from the ground state's."}, "notes": ["Spin–orbit coupling is left out, which can move the gradients at and beside Ta and Ir. In our tests it moved some heavy elements' by next to nothing, and Bi's in Bi₂Se₃ by over half."], "structure": {"cell": {"a": 5.159, "b": 7.263, "c": 7.263}, "sites": [["Ta", "4a", 0, 0, 0], ["Ta", "4b", 0.25, 0.125, 0.3744], ["Nb", "4b", 0.25, 0.3747, 0.1247], ["Ir", "4b", 0.25, 0.2517, 0.7497]], "relaxed_in": "r²SCAN", "starting_structure": "a calculated one from the Open Quantum Materials Database"}, "values": {"sites": {"Ir": {"isomer_shift_mm_per_s": 1.47, "quadrupole_splitting_mm_per_s": -0.33, "Vzz_1e21_V_per_m2": -2.02, "asymmetry": 0.63, "Vzz_axis": "at 63° to its shortest bond (to Ta)"}}}, "ground_state": {"method": "r²SCAN", "program": "dft", "energy_above_hull_meV_per_atom": 0, "magnetic_order": "none"}, "notes_on_the_results": {"notes": ["The parameters are for atoms at rest. Velocities are for the γ ray of 73 keV. The splitting has the sign of eQVzz, for the ground level's tabulated quadrupole moment Q of +751 mb (Stone, IAEA, INDC(NDS)-0833, 2021).", "At Ir, a coarser mesh of k-points changes the quadrupole splitting by 0.02 mm/s.", "By Löwdin's projections in the DFT code, Ir's d orbitals hold 7.79 electrons, and dxy + dx²−y² − (dxz + dyz)/2 − dz² is 0.00, with z along the axis of Vzz. These counts move charge from anions to cations, so they compare only between sites with like neighbours, and to about 0.03 electron. A positive imbalance makes Vzz more positive, but uneven p orbitals, which aren't counted, often outweigh it.", "The isomer shift is against Ir metal, from the density at the nucleus by a straight line that is fitted to the measured shifts of 7 sites. So few sites make the known error itself unsure, and five of them are complex ions, which we calculated in salts of our own choice."]}, "run_times": {"this_property": ["r²SCAN single point with electric field gradients (8 atoms, 2,816 k-points): 2.4 min on 4 vCPUs (Intel Xeon).", "r²SCAN single point with electric field gradients on a coarser k-mesh as a check (8 atoms, 1,372 k-points): 3.2 min on 4 vCPUs (Intel Xeon).", "r²SCAN single point (8 atoms, 640 k-points): 65 s on 4 vCPUs (Intel Xeon).", "Together these used 27 vCPU-minutes."]}}